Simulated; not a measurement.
{"series": "the step Si–Si + H₂ → Si–H + H–Si, at the O vacancy of amorphous SiO₂ in a stack of amorphous Hf₀.₅Zr₀.₅O₂ on amorphous SiO₂, by its depth at interface 1, amorphous Hf₀.₅Zr₀.₅O₂ under amorphous SiO₂", "what_changes": "its depth, and with it the local bonds and strain, which differ from site to site", "about": "These values are gathered from the members' own records, and the series may have further members that aren't given here. A pair of members is compared in the methods that have both. The methods disagree on it if two put it in opposite orders, each by more than any stated margin, and it's otherwise too close to tell if one is within that margin. Signs are counted likewise. A percentage is null where the mean size is within the margin. Agreement between methods doesn't show that they're right.", "quantities": [{"quantity": "the barrier from the start, in eV", "methods_and_checks": ["Plane-wave PAW DFT, with waves that fade out about a cutoff of 510 eV and end at 561, the one k-point (¼, ¼, ¼) and 0.01 eV of Gaussian smearing. A learned potential proposed each route, and r²SCAN and HSE06 each relaxed its ends and its elastic band, unless a member's note says otherwise. The other hybrids are single points on HSE06's path, and the other functionals on r²SCAN's. Each member has its own lowest route, so the partner atoms can differ, as well as what the series changes. A route has a start and an end. Each is this route's own local minimum, with the reactants or the products side by side, and their lowest form can lie well under it. A site alone was relaxed once from the clean stack's structure, with no search for lower forms. Against 10 measured activation energies of H₂'s reaction with dangling bonds and of the H's loss, with zero-point terms, HSE06 was 0.35 eV off on average (16% of their size). That missed our marks, but beat predicting no change between like cases. The others' mean misses were: HISS 0.36 eV (17%), r²SCAN 0.39 eV (18%). At the Si and Ge of a channel, its barriers counted from H₂ in the gas were on average 0.33 eV too low (21%), and its energies to free an H atom 0.48 eV too high (18%). Some of the measured barriers count from H₂ dissolved in the oxide, which could move that first error by 0.1 eV (6%) either way. Those are all in Si, SiGe, SiC or SiO₂, and no other material's, passivant's or step's energy was checked."], "members": [{"member": "at a depth of 1.9 Å (O206, which was bonded to four O)", "note": "In HSE06 and r²SCAN an atom over 5 Å away moves by over 0.4 Å between the ends, so the energies may include a change in the stack itself.", "HSE06": 2.76, "HISS": 2.94, "r²SCAN": 2.69, "r²SCAN+rVV10": 2.71, "RPBE": 2.59}, {"member": "at a depth of 5.4 Å (O168, which was bonded to four O)", "note": "In r²SCAN another route's end, with the products placed otherwise, lies 0.88 eV under this one's, so the barrier from there is that much higher. The two paths differ in whether Hf28–O89 changes, so some of the functionals' spread may come from that.", "HSE06": 3.38, "HISS": 3.51, "r²SCAN": 3.3, "r²SCAN+rVV10": 3.27, "RPBE": 3.53}], "agreement": {"margin": 0.05, "all methods": {"on_each_member's_sign": {"agree": 2, "disagree": 0}, "on_each_pair's_order": {"agree": 1, "disagree": 0}}, "HISS against HSE06": {"on_each_member's_sign": {"agree": 2, "disagree": 0}, "on_each_pair's_order": {"agree": 1, "disagree": 0}, "mean_difference": 0.155, "mean_absolute_difference_as_percent_of_the_mean_size": 5.0, "mean_absolute_difference_in_changes_between_members_as_percent_of_their_mean_size": 8.1}, "r²SCAN against HSE06": {"on_each_member's_sign": {"agree": 2, "disagree": 0}, "on_each_pair's_order": {"agree": 1, "disagree": 0}, "mean_difference": -0.075, "mean_absolute_difference_as_percent_of_the_mean_size": 2.4, "mean_absolute_difference_in_changes_between_members_as_percent_of_their_mean_size": 1.6}, "r²SCAN+rVV10 against HSE06": {"on_each_member's_sign": {"agree": 2, "disagree": 0}, "on_each_pair's_order": {"agree": 1, "disagree": 0}, "mean_difference": -0.08, "mean_absolute_difference_as_percent_of_the_mean_size": 2.6, "mean_absolute_difference_in_changes_between_members_as_percent_of_their_mean_size": 9.7}, "RPBE against HSE06": {"on_each_member's_sign": {"agree": 2, "disagree": 0}, "on_each_pair's_order": {"agree": 1, "disagree": 0}, "mean_difference": -0.01, "mean_absolute_difference_as_percent_of_the_mean_size": 5.2, "mean_absolute_difference_in_changes_between_members_as_percent_of_their_mean_size": 51.6}}}, {"quantity": "the reverse barrier, in eV", "methods_and_checks": ["Plane-wave PAW DFT, with waves that fade out about a cutoff of 510 eV and end at 561, the one k-point (¼, ¼, ¼) and 0.01 eV of Gaussian smearing. A learned potential proposed each route, and r²SCAN and HSE06 each relaxed its ends and its elastic band, unless a member's note says otherwise. The other hybrids are single points on HSE06's path, and the other functionals on r²SCAN's. Each member has its own lowest route, so the partner atoms can differ, as well as what the series changes. A route has a start and an end. Each is this route's own local minimum, with the reactants or the products side by side, and their lowest form can lie well under it. A site alone was relaxed once from the clean stack's structure, with no search for lower forms. Against 10 measured activation energies of H₂'s reaction with dangling bonds and of the H's loss, with zero-point terms, HSE06 was 0.35 eV off on average (16% of their size). That missed our marks, but beat predicting no change between like cases. The others' mean misses were: HISS 0.36 eV (17%), r²SCAN 0.39 eV (18%). At the Si and Ge of a channel, its barriers counted from H₂ in the gas were on average 0.33 eV too low (21%), and its energies to free an H atom 0.48 eV too high (18%). Some of the measured barriers count from H₂ dissolved in the oxide, which could move that first error by 0.1 eV (6%) either way. Those are all in Si, SiGe, SiC or SiO₂, and no other material's, passivant's or step's energy was checked."], "members": [{"member": "at a depth of 1.9 Å (O206, which was bonded to four O)", "note": "In HSE06 and r²SCAN an atom over 5 Å away moves by over 0.4 Å between the ends, so the energies may include a change in the stack itself.", "HSE06": 2.19, "HISS": 2.44, "r²SCAN": 2.08, "r²SCAN+rVV10": 2.05, "RPBE": 1.79}, {"member": "at a depth of 5.4 Å (O168, which was bonded to four O)", "note": "In r²SCAN another route's end, with the products placed otherwise, lies 0.88 eV under this one's, so the barrier from there is that much higher. The two paths differ in whether Hf28–O89 changes, so some of the functionals' spread may come from that.", "HSE06": 1.76, "HISS": 1.88, "r²SCAN": 1.74, "r²SCAN+rVV10": 1.7, "RPBE": 1.94}], "agreement": {"margin": 0.05, "all methods": {"on_each_member's_sign": {"agree": 2, "disagree": 0}, "on_each_pair's_order": {"agree": 0, "disagree": 1}}, "HISS against HSE06": {"on_each_member's_sign": {"agree": 2, "disagree": 0}, "on_each_pair's_order": {"agree": 1, "disagree": 0}, "mean_difference": 0.185, "mean_absolute_difference_as_percent_of_the_mean_size": 9.4, "mean_absolute_difference_in_changes_between_members_as_percent_of_their_mean_size": 30.2}, "r²SCAN against HSE06": {"on_each_member's_sign": {"agree": 2, "disagree": 0}, "on_each_pair's_order": {"agree": 1, "disagree": 0}, "mean_difference": -0.065, "mean_absolute_difference_as_percent_of_the_mean_size": 3.3, "mean_absolute_difference_in_changes_between_members_as_percent_of_their_mean_size": 20.9}, "r²SCAN+rVV10 against HSE06": {"on_each_member's_sign": {"agree": 2, "disagree": 0}, "on_each_pair's_order": {"agree": 1, "disagree": 0}, "mean_difference": -0.1, "mean_absolute_difference_as_percent_of_the_mean_size": 5.1, "mean_absolute_difference_in_changes_between_members_as_percent_of_their_mean_size": 18.6}, "RPBE against HSE06": {"on_each_member's_sign": {"agree": 2, "disagree": 0}, "on_each_pair's_order": {"agree": 0, "disagree": 1}, "mean_difference": -0.11, "mean_absolute_difference_as_percent_of_the_mean_size": 14.7, "mean_absolute_difference_in_changes_between_members_as_percent_of_their_mean_size": 134.9}}}, {"quantity": "the reaction energy, in eV", "methods_and_checks": ["Plane-wave PAW DFT, with waves that fade out about a cutoff of 510 eV and end at 561, the one k-point (¼, ¼, ¼) and 0.01 eV of Gaussian smearing. A learned potential proposed each route, and r²SCAN and HSE06 each relaxed its ends and its elastic band, unless a member's note says otherwise. The other hybrids are single points on HSE06's path, and the other functionals on r²SCAN's. Each member has its own lowest route, so the partner atoms can differ, as well as what the series changes. A route has a start and an end. Each is this route's own local minimum, with the reactants or the products side by side, and their lowest form can lie well under it. A site alone was relaxed once from the clean stack's structure, with no search for lower forms. Against 10 measured activation energies of H₂'s reaction with dangling bonds and of the H's loss, with zero-point terms, HSE06 was 0.35 eV off on average (16% of their size). That missed our marks, but beat predicting no change between like cases. The others' mean misses were: HISS 0.36 eV (17%), r²SCAN 0.39 eV (18%). At the Si and Ge of a channel, its barriers counted from H₂ in the gas were on average 0.33 eV too low (21%), and its energies to free an H atom 0.48 eV too high (18%). Some of the measured barriers count from H₂ dissolved in the oxide, which could move that first error by 0.1 eV (6%) either way. Those are all in Si, SiGe, SiC or SiO₂, and no other material's, passivant's or step's energy was checked."], "members": [{"member": "at a depth of 1.9 Å (O206, which was bonded to four O)", "note": "In HSE06 and r²SCAN an atom over 5 Å away moves by over 0.4 Å between the ends, so the energies may include a change in the stack itself.", "HSE06": 0.57, "HISS": 0.5, "r²SCAN": 0.61, "r²SCAN+rVV10": 0.65, "RPBE": 0.79}, {"member": "at a depth of 5.4 Å (O168, which was bonded to four O)", "note": "In r²SCAN another route's end, with the products placed otherwise, lies 0.88 eV under this one's, so the barrier from there is that much higher. The two paths differ in whether Hf28–O89 changes, so some of the functionals' spread may come from that.", "HSE06": 1.62, "HISS": 1.63, "r²SCAN": 1.55, "r²SCAN+rVV10": 1.57, "RPBE": 1.59}], "agreement": {"margin": 0.05, "all methods": {"on_each_member's_sign": {"agree": 2, "disagree": 0}, "on_each_pair's_order": {"agree": 1, "disagree": 0}}, "HISS against HSE06": {"on_each_member's_sign": {"agree": 2, "disagree": 0}, "on_each_pair's_order": {"agree": 1, "disagree": 0}, "mean_difference": -0.03, "mean_absolute_difference_as_percent_of_the_mean_size": 3.7, "mean_absolute_difference_in_changes_between_members_as_percent_of_their_mean_size": 7.6}, "r²SCAN against HSE06": {"on_each_member's_sign": {"agree": 2, "disagree": 0}, "on_each_pair's_order": {"agree": 1, "disagree": 0}, "mean_difference": -0.015, "mean_absolute_difference_as_percent_of_the_mean_size": 5.0, "mean_absolute_difference_in_changes_between_members_as_percent_of_their_mean_size": 10.5}, "r²SCAN+rVV10 against HSE06": {"on_each_member's_sign": {"agree": 2, "disagree": 0}, "on_each_pair's_order": {"agree": 1, "disagree": 0}, "mean_difference": 0.015, "mean_absolute_difference_as_percent_of_the_mean_size": 5.9, "mean_absolute_difference_in_changes_between_members_as_percent_of_their_mean_size": 12.4}, "RPBE against HSE06": {"on_each_member's_sign": {"agree": 2, "disagree": 0}, "on_each_pair's_order": {"agree": 1, "disagree": 0}, "mean_difference": 0.095, "mean_absolute_difference_as_percent_of_the_mean_size": 11.4, "mean_absolute_difference_in_changes_between_members_as_percent_of_their_mean_size": 23.8}}}, {"quantity": "the top's height over the separated reactants, with the site neutral, any molecule in the gas and any carrier at the band edge of amorphous Hf₀.₅Zr₀.₅O₂, in eV", "methods_and_checks": ["Plane-wave PAW DFT, with waves that fade out about a cutoff of 510 eV and end at 561, the one k-point (¼, ¼, ¼) and 0.01 eV of Gaussian smearing. A learned potential proposed each route, and r²SCAN and HSE06 each relaxed its ends and its elastic band, unless a member's note says otherwise. The other hybrids are single points on HSE06's path, and the other functionals on r²SCAN's. Each member has its own lowest route, so the partner atoms can differ, as well as what the series changes. A route has a start and an end. Each is this route's own local minimum, with the reactants or the products side by side, and their lowest form can lie well under it. A site alone was relaxed once from the clean stack's structure, with no search for lower forms. Against 10 measured activation energies of H₂'s reaction with dangling bonds and of the H's loss, with zero-point terms, HSE06 was 0.35 eV off on average (16% of their size). That missed our marks, but beat predicting no change between like cases. The others' mean misses were: HISS 0.36 eV (17%), r²SCAN 0.39 eV (18%). At the Si and Ge of a channel, its barriers counted from H₂ in the gas were on average 0.33 eV too low (21%), and its energies to free an H atom 0.48 eV too high (18%). Some of the measured barriers count from H₂ dissolved in the oxide, which could move that first error by 0.1 eV (6%) either way. Those are all in Si, SiGe, SiC or SiO₂, and no other material's, passivant's or step's energy was checked."], "members": [{"member": "at a depth of 1.9 Å (O206, which was bonded to four O)", "note": "In HSE06 and r²SCAN an atom over 5 Å away moves by over 0.4 Å between the ends, so the energies may include a change in the stack itself.", "HSE06": 2.88, "HISS": 3.03, "r²SCAN": 2.72, "r²SCAN+rVV10": 2.61, "RPBE": 2.93}, {"member": "at a depth of 5.4 Å (O168, which was bonded to four O)", "note": "In r²SCAN another route's end, with the products placed otherwise, lies 0.88 eV under this one's, so the barrier from there is that much higher. The two paths differ in whether Hf28–O89 changes, so some of the functionals' spread may come from that.", "HSE06": 3.36, "HISS": 3.48, "r²SCAN": 3.26, "r²SCAN+rVV10": 3.15, "RPBE": 3.57}], "agreement": {"margin": 0.05, "all methods": {"on_each_member's_sign": {"agree": 2, "disagree": 0}, "on_each_pair's_order": {"agree": 1, "disagree": 0}}, "HISS against HSE06": {"on_each_member's_sign": {"agree": 2, "disagree": 0}, "on_each_pair's_order": {"agree": 1, "disagree": 0}, "mean_difference": 0.135, "mean_absolute_difference_as_percent_of_the_mean_size": 4.3, "mean_absolute_difference_in_changes_between_members_as_percent_of_their_mean_size": 6.2}, "r²SCAN against HSE06": {"on_each_member's_sign": {"agree": 2, "disagree": 0}, "on_each_pair's_order": {"agree": 1, "disagree": 0}, "mean_difference": -0.13, "mean_absolute_difference_as_percent_of_the_mean_size": 4.2, "mean_absolute_difference_in_changes_between_members_as_percent_of_their_mean_size": 12.5}, "r²SCAN+rVV10 against HSE06": {"on_each_member's_sign": {"agree": 2, "disagree": 0}, "on_each_pair's_order": {"agree": 1, "disagree": 0}, "mean_difference": -0.24, "mean_absolute_difference_as_percent_of_the_mean_size": 7.7, "mean_absolute_difference_in_changes_between_members_as_percent_of_their_mean_size": 12.5}, "RPBE against HSE06": {"on_each_member's_sign": {"agree": 2, "disagree": 0}, "on_each_pair's_order": {"agree": 1, "disagree": 0}, "mean_difference": 0.13, "mean_absolute_difference_as_percent_of_the_mean_size": 4.2, "mean_absolute_difference_in_changes_between_members_as_percent_of_their_mean_size": 33.3}}}]}